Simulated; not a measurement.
{"formula": "TiWN2", "space_group": "P4/mmm", "property": "phonon-limited electrical resistivity", "method": {"name": "An attempt at harmonic phonons and their coupling to the electrons by linear response in PBEsol, with spin–orbit coupling", "program": "dft", "known_error": "In our tests on 16 heavy metals it gave 0.6 to 1.3 times the measured resistivities, and typically 0.85 times."}, "notes": ["The second relaxation has no spin–orbit coupling.", "It's in PBEsol since the DFT code's linear response in r²SCAN doesn't take spin–orbit coupling."], "values": {"resistivity_300K_microohm_cm": null}, "structure": {"cell": {"a": 3.027, "c": 4.275}, "sites": [["Ti", "1a", 0, 0, 0], ["W", "1d", 0.5, 0.5, 0.5], ["N", "1b", 0, 0, 0.5], ["N", "1c", 0.5, 0.5, 0]], "relaxed_in": "r²SCAN", "starting_structure": "an ordered model of a disordered alloy, made by putting other elements into a structure from the Materials Project or the Crystallography Open Database and relaxing it with the learned potential PET-OMat"}, "ground_state": {"method": "r²SCAN", "program": "dft", "energy_above_hull_meV_per_atom": 317, "magnetic_order": "none"}, "notes_on_the_results": {"notes": ["No value is given. In PBEsol it has an imaginary harmonic phonon, of 31.8i meV at Γ. The crystal may distort, or be held by its atoms' own motion, or the functional may be wrong. In that phonon, N has 56% of the atoms' mean square displacement and Ti 41%. That displacement is 100% along c. Of the mean square motion between N and its nearest neighbours (W and Ti), 1% is along the bonds and the rest across them. The run stops at the first phonon past about 2.5i meV, so any that it hadn't reached may be more strongly imaginary. For the linear response, the crystal was first relaxed again in PBEsol, where its volume is 1.7% smaller."]}, "run_times": {"this_property": ["PBEsol single point (4 atoms, 216 k-points): 4 s on 4 vCPUs (AMD EPYC).", "PBEsol relaxation, 2 runs (4 atoms): 4 s (864 k-points, 5 steps) and 20 s (5,324 k-points, 6 steps) on 4 vCPUs (AMD EPYC).", "PBEsol+SOC DFPT electron–phonon coupling with its ground state, Boltzmann resistivity and Eliashberg equations, stopped early after an imaginary phonon (4 atoms, 864 k-points, 32-point q-mesh): 62 s on 60 vCPUs (Intel Xeon).", "Together these used 64 vCPU-minutes."]}}